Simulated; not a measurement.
{"formula": "KNaCd2Br6", "space_group": "R3", "property": "relaxed structure and formation energy", "method": {"name": "r²SCAN+rVV10", "program": "dft"}, "notes": ["A learned potential took the relaxation's first steps, and DFT finished it. No distortion of lower symmetry was looked for, except any that an order of spins or orbitals brings, so the crystal may be unstable against one.", "The hull is built from a list of measured and predicted phases of these elements, in the same method. Most of those were relaxed by a learned potential and then loosely by DFT, which in a few left the potential's cell as it was.", "A label such as Cd1 counts that element's sites, in the structure's order.", "The formation energy is relative to bcc K, bcc Na, hcp Cd and solid Br₂.", "Our list of phases has no other structure of this formula, so none was compared.", "The gap of a halide in r²SCAN+rVV10 is typically 25 to 35% too narrow, by our tests."], "values": {"formation_energy_eV_per_atom": -1.341, "energy_above_hull_meV_per_atom": 57, "cohesive_energy_eV_per_atom": 2.7, "band_gap_eV": 2.5, "gap_is_direct": false, "least_direct_gap_eV": 2.54, "density_g_per_cm3": 4.24, "volume_Å3_per_atom": 30.0, "magnetic_order": "none", "dimensions_of_bonding": 3, "is_polar": true, "nearest_neighbours_Å": {"Cd–Br": 2.74, "Na–Br": 2.99, "K–Br": 3.13}, "neighbours": {"K": "6 Br (3 at 3.13 and 3 at 3.39 Å)", "Na": "6 Br (3 at 2.99 and 3 at 3.01 Å) [NaBr₆ octahedron, angles 77 to 109°]", "Cd1": "6 Br (3 at 2.74 and 3 at 2.82 Å) [CdBr₆ octahedron, angles 84 to 97°]", "Cd2": "6 Br (3 at 2.74 and 3 at 2.81 Å) [CdBr₆ octahedron, angles 84 to 94°]", "Br1": "2 Cd at 2.74 and 2.81 Å, 1 Na at 2.99 Å and 1 K at 3.39 Å", "Br2": "2 Cd at 2.74 and 2.82 Å, 1 Na at 3.01 Å and 1 K at 3.13 Å"}, "shortest_distances_of_other_pairs_Å": {"Na–Cd": 3.88}, "lowest_mixture_of_other_formulas": [{"formula": "KCdBr3", "space_group": "Pnma", "share_of_atoms": 0.5, "formation_energy_eV_per_atom": -1.446, "structure_is_by_analogy": true}, {"formula": "CdBr2", "space_group": "P6_3mc", "share_of_atoms": 0.3, "formation_energy_eV_per_atom": -1.048, "structure_is_from": "the Materials Project"}, {"formula": "NaBr", "space_group": "Fm-3m", "share_of_atoms": 0.2, "formation_energy_eV_per_atom": -1.8, "structure_is_from": "the Materials Project"}], "energy_above_that_mixture_meV_per_atom": 57}, "structure": {"cell": {"a": 7.432, "c": 18.813}, "sites": [["K", "3a", 0, 0, 0], ["Na", "3a", 0, 0, 0.4803], ["Cd", "3a", 0, 0, 0.2741], ["Cd", "3a", 0, 0, 0.7809], ["Br", "9b", 0.0062, 0.381, 0.5343], ["Br", "9b", 0.0109, 0.5942, 0.0363]], "relaxed_in": "r²SCAN+rVV10", "before_relaxation": {"source": "a calculated one from the Alexandria database", "space_group": "R3", "cell": {"a": 7.571, "c": 19.207}, "sites": [["K", "3a", 0, 0, 0], ["Na", "3a", 0, 0, 0.4813], ["Cd", "3a", 0, 0, 0.2739], ["Cd", "3a", 0, 0, 0.78], ["Br", "9b", 0.007, 0.3831, 0.5355], ["Br", "9b", 0.0134, 0.5954, 0.0383]]}}, "notes_on_the_results": {"notes": ["Through its 6 Br, Na shares a face with 1 Cd, edges with 3 Cd, and corners with 3 Cd. Through its 6 Br, Cd1 shares a face with 1 Na, and corners with 3 Na and 6 Cd (Cd–Br–Cd 141 to 152°). Through its 6 Br, Cd2 shares edges with 3 Na, and corners with 6 Cd (Cd–Br–Cd 141 to 152°). That count leaves out K.", "No moments survive from a start with parallel spins.", "The band gap is indirect, from a point near k = (0, 0.2, 0.4) to Γ. At their nearest, the two edges' k-points lie 0.24 Å⁻¹ apart. The least direct gap lies at Γ. Here k is in the reciprocal axes of the conventional cell."], "on_the_method": {"known_error": "On compounds with a large volume per atom in our tests, it missed measured formation enthalpies by 0.06 eV per atom and volumes by 1.7% on average. Its competing phases and elements may have used any of our builds. Put on one zero, their energies agreed within 0.13 meV per atom in nine of ten, but about one magnetic run in fifty ended in another state."}}, "run_times": {"relaxation_and_ground_state": ["The learned potential PET-MAD, first guess at the structure, which DFT may not use (10 atoms): 15 s on 4 vCPUs (Intel Xeon).", "r²SCAN+rVV10 single point, 2 runs (10 atoms): 14 s (3×3×3 k-mesh, spin-polarised) and 21 s (5×5×5 k-mesh) on 4 vCPUs (Intel Xeon).", "r²SCAN+rVV10 relaxation (10 atoms, 3×3×3 k-mesh, 4 steps): 17 s on 4 vCPUs (Intel Xeon).", "r²SCAN+rVV10 single point with band energies, 2 runs (10 atoms, 3×3×3 k-mesh): 17 s (bands at 18 k-points) and 23 s (bands at 41 k-points) on 4 vCPUs (Intel Xeon).", "Together these used 7.1 vCPU-minutes."]}}